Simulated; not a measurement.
{"formula": "V4SiC2", "space_group": "Cmcm", "property": "relaxed structure and formation energy", "method": {"name": "r²SCAN", "program": "dft", "known_error": "On alloys and other crystals with few anions or none in our tests, it missed measured formation enthalpies by 0.05 eV per atom and volumes by 1.5% on average. Its competing phases and elements may have used any of our builds. Put on one zero, their energies agreed within 0.13 meV per atom in nine of ten, but about one magnetic run in fifty ended in another state."}, "notes": ["A learned potential took the relaxation's first steps, and DFT finished it. No distortion of lower symmetry was looked for, except any that an order of spins or orbitals brings, so the crystal may be unstable against one.", "The hull is built from a list of measured and predicted phases of these elements, in the same method. Most of those were relaxed by a learned potential and then loosely by DFT, which in a few left the potential's cell as it was.", "In our tests the cohesive energies of 22 transition metals missed by 0.4 eV per atom on average, and a compound carries its elements' errors in proportion.", "The states at the Fermi level are averaged over about 0.1 eV.", "A label such as V1 counts that element's sites, in the structure's order.", "The formation energy is relative to bcc V, diamond Si and graphite.", "Our list of phases has no other structure of this formula, so none was compared."], "structure": {"cell": {"a": 3.036, "b": 9.735, "c": 10.282}, "sites": [["V", "4a", 0, 0, 0], ["V", "4c", 0, 0.4183, 0.25], ["V", "8f", 0, 0.2633, 0.6079], ["Si", "4c", 0, 0.108, 0.25], ["C", "8f", 0, 0.3642, 0.0609]], "relaxed_in": "r²SCAN", "before_relaxation": {"source": "a calculated one from the Alexandria database", "space_group": "Cmcm", "cell": {"a": 3.053, "b": 9.775, "c": 10.354}, "sites": [["V", "4a", 0, 0, 0], ["V", "4c", 0, 0.4186, 0.25], ["V", "8f", 0, 0.2631, 0.6076], ["Si", "4c", 0, 0.1089, 0.25], ["C", "8f", 0, 0.3647, 0.0611]]}}, "values": {"formation_energy_eV_per_atom": -0.611, "energy_above_hull_meV_per_atom": 54, "cohesive_energy_eV_per_atom": 6.12, "band_gap_eV": 0.0, "states_at_fermi_level_per_eV_per_atom": 0.53, "unenhanced_sommerfeld_coefficient_mJ_per_K2_per_mol_of_atoms": 1.25, "density_g_per_cm3": 5.59, "volume_Å3_per_atom": 10.85, "magnetic_order": "none", "dimensions_of_bonding": 3, "is_polar": false, "nearest_neighbours_Å": {"V–C": 2.0, "V–Si": 2.39}, "neighbours": {"V1": "4 C at 2.11 Å, 2 Si at 2.78 Å and 12 V at 2.79 to 3.09 Å", "V2": "2 C at 2.01 Å (150° apart), 2 Si at 2.39 Å and 10 V (4 at 2.75, 2 at 3.04 and 4 at 3.09 Å) [1 more Si at 3.02 Å]", "V3": "3 C (1 at 2.00 and 2 at 2.02 Å), 2 Si at 2.45 Å and 10 V at 2.70 to 3.04 Å", "Si": "8 V (2 at 2.39, 4 at 2.45 and 2 at 2.78 Å)", "C": "6 V at 2.00 to 2.11 Å [CV₆ octahedron, angles 85 to 97°]"}, "shortest_distances_of_other_pairs_Å": {"Si–Si": 3.04}, "lowest_mixture_of_other_formulas": [{"formula": "V6C5", "space_group": "P3_112", "share_of_atoms": 0.471, "formation_energy_eV_per_atom": -0.662, "structure_is_from": "the Materials Project"}, {"formula": "V3SiC", "space_group": "Pnma", "share_of_atoms": 0.286, "formation_energy_eV_per_atom": -0.657, "structure_is_by_analogy": true}, {"formula": "V10Si6C", "space_group": "P-31m", "share_of_atoms": 0.243, "formation_energy_eV_per_atom": -0.683, "structure_is_by_analogy": true}], "energy_above_that_mixture_meV_per_atom": 54}, "notes_on_the_results": {"notes": ["Through its 4 C, V1 shares edges with 4 V, and corners with 12 V (V–C–V 93 to 176°). Through its 2 C, V2 shares corners with 10 V (V–C–V 86 to 166°). Through its 3 C, V3 shares edges with 3 V, and corners with 9 V (V–C–V 86 to 176°). That count leaves out Si.", "The relaxed crystal is itself among the listed phases, one from Alexandria.", "No lower state came from starting with parallel or opposed spins."]}, "run_times": {"relaxation_and_ground_state": ["The learned potential PET-OMat, first guess at the structure, which DFT may not use (14 atoms): 9 s on 4 vCPUs (Intel Xeon).", "r²SCAN single point, 15 runs: from 10 s (14 atoms, 216 k-points, light settings) to 91 s (28 atoms, 120 k-points, spin-polarised, light settings) on 4 vCPUs, summing to 8.0 min.", "r²SCAN single point, 3 runs: from 9 s (14 atoms, 640 k-points) to 11 s (28 atoms, 108 k-points, spin-polarised, light settings) on 16 vCPUs (AMD EPYC), summing to 31 s.", "r²SCAN relaxation (14 atoms, 240 k-points, 6 steps): 10 s on 16 vCPUs (AMD EPYC).", "r²SCAN single point with band energies (14 atoms, 324 k-points, bands at 274 k-points): 24 s on 4 vCPUs (AMD EPYC 9R45).", "Together these used 45 vCPU-minutes."]}}